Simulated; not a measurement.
{"formula": "CsCaI3", "space_group": "Pnma", "property": "band gap", "method": {"name": "HSE06, without phonons or spin–orbit coupling, but for the values that name the coupling", "program": "dft"}, "notes": ["The change that spin–orbit coupling makes to the gap is from HSE06 made self-consistent with it.", "HSE06's band edges weren't searched for again with the coupling, so its gap with that may really be narrower.", "Coordinates of k are in the reciprocal axes of the conventional cell."], "caution": "The crystal's structure or ground state is in some doubt; see the notes after the results.", "values": {"band_gap_eV": 5.12, "gap_type": "indirect, but nearly direct", "valence_top_at": "zone-boundary point k = (0.5, 0, 0.5)", "conduction_bottom_at": "Γ", "least_direct_gap_eV": 5.14, "least_direct_gap_at": "Γ", "band_gap_with_spin_orbit_eV": 4.81, "gap_type_with_spin_orbit": "direct, or nearly so", "least_direct_gap_with_spin_orbit_eV": 4.81}, "structure": {"cell": {"a": 8.679, "b": 12.232, "c": 8.396}, "sites": [["Cs", "4c", 0.0621, 0.25, 0.4795], ["Ca", "4a", 0, 0, 0], ["I", "4c", 0.5009, 0.25, 0.5619], ["I", "8d", 0.2012, 0.5307, 0.6986]], "relaxed_in": "r²SCAN+rVV10", "starting_structure": "a calculated one from the Materials Cloud three-dimensional crystals database, as copied in the data set Massive Atomic Diversity"}, "ground_state": {"method": "r²SCAN+rVV10", "program": "dft", "energy_above_hull_meV_per_atom": 15, "band_gap_eV": 4.41, "band_gap_with_spin_orbit_eV": 4.14, "magnetic_order": "none"}, "notes_on_the_results": {"notes": ["The remaining notes are on the crystal's structure and ground state.", "The crystal lies 15 meV per atom above another structure of this formula, one from the Materials Project in space group Pnma too but with its atoms arranged differently.", "The ground state's band edges weren't searched for again with spin–orbit coupling, so its gap with that may be too wide."], "on_the_method": {"known_error": "In our tests on ten ionic halides to which it gave 4 to 6 eV, HSE06 was 1.1 to 2.6 eV narrower than the measured band gap."}}, "run_times": {"this_property": ["HSE06 single point with band energies (20 atoms, 8 k-points, bands at 5 k-points): 93 s on 32 vCPUs (Intel Xeon).", "HSE06 single point (20 atoms, 4 k-points): 10 s on 32 vCPUs (AMD EPYC).", "HSE06+SOC single point (20 atoms, 4 k-points): 53 s on 32 vCPUs (AMD EPYC).", "Together these used 83 vCPU-minutes."]}}